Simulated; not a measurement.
{"formula": "Ca3SnTe4", "space_group": "P4/mmm", "property": "Mössbauer parameters", "of": {"nucleus": "119Sn"}, "method": {"name": "r²SCAN+rVV10", "program": "dft", "known_error": "In our tests its isomer shifts missed 27 measured ones by 0.12 mm/s on average, and its splittings were typically a quarter off, and too large for tin(II)."}, "notes": ["The parameters are for atoms at rest. Velocities are for the γ ray of 23.87 keV. The splitting has the sign of eQVzz, for the excited level's tabulated quadrupole moment Q of −132 mb (Stone, IAEA, INDC(NDS)-0833, 2021).", "The isomer shift is against CaSnO₃ or SnO₂, from the density at the nucleus by a straight line that is fitted to the measured shifts of 27 sites. How well it ranks similar crystals hasn't been tested.", "Spin–orbit coupling is left out, which can move the gradients at and beside Sn and Te. In our tests it moved some heavy elements' by next to nothing, and Bi's in Bi₂Se₃ by over half.", "The remaining notes are on the crystal's structure and ground state.", "Without spin–orbit coupling, a narrow gap in r²SCAN+rVV10 of a compound of Sb, Te, Hg or Tl can be too wide as well as too narrow.", "With spin–orbit coupling a gap in r²SCAN+rVV10 is usually too narrow, so it needn't be nearer the real one than the gap without."], "structure": {"cell": {"a": 4.486, "c": 12.738}, "sites": [["Ca", "1a", 0, 0, 0], ["Ca", "2h", 0.5, 0.5, 0.2498], ["Sn", "1b", 0, 0, 0.5], ["Te", "1c", 0.5, 0.5, 0], ["Te", "1d", 0.5, 0.5, 0.5], ["Te", "2g", 0, 0, 0.2499]], "relaxed_in": "r²SCAN+rVV10", "starting_structure": "a calculated one, made by putting other elements into a structure from the Materials Project or the Crystallography Open Database and relaxing it with the learned potential PET-OMat"}, "values": {"sites": {"Sn": {"isomer_shift_mm_per_s": 3.65, "quadrupole_splitting_mm_per_s": -0.43, "Vzz_1e21_V_per_m2": 5.15, "asymmetry": 0, "Vzz_axis": "along c (towards a neighbouring Te)"}}}, "ground_state": {"method": "r²SCAN+rVV10", "program": "dft", "energy_above_hull_meV_per_atom": 12, "magnetic_order": "none"}, "notes_on_the_results": {"notes": ["By Löwdin's projections, Sn's valence shell holds 1.90 s and 1.89 p electrons, of which the p orbital along the axis of Vzz holds 0.59 electrons, and the two across it 0.65 each on average. These counts move charge from anions to cations, so they compare only between sites with like neighbours, and to about 0.03 electron. In our tests an imbalance of under 0.2 electron followed the gradient poorly. In a few test crystals an s electron was worth about +3.6 mm/s of shift, and a p electron −0.4."]}, "run_times": {"this_property": ["r²SCAN+rVV10 single point with electric field gradients (8 atoms, 144 k-points): 17 s on 4 vCPUs (AMD EPYC).", "r²SCAN+rVV10 single point (8 atoms, 144 k-points): 17 s on 4 vCPUs (AMD EPYC).", "Together these used 2.3 vCPU-minutes."]}}